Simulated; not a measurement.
{"material": "amorphous Ag₁₅Se₆₀Te₂₅", "nominal_atomic_percent": {"Ag": 15.0, "Se": 60.0, "Te": 25.0}, "how_its_cells_were_made": "The learned potential PET-MAD-S 1.6 cooled 6 melts of about 100 atoms (starting temperature 700 to 900 K) at 5.8 to 6.9 K/ps, under 1 GPa and with its pressure corrected to DFT's, to 45% of their starting temperature, and then to 300 K in a few ps. VASP, in r²SCAN+rVV10 without spin, then relaxed each glass's atoms and volume at 0 K. The melts were cooled under a load, which was chosen to bring six trial glasses near their measured densities. So fast a quench leaves more disorder than a real glass has, and the composition may really crystallise or unmix.", "cell": "Number 1 of 6. One cell's values scatter about the glass's.", "atoms_in_the_cell": {"Ag": 14, "Se": 58, "Te": 24}, "structure": {"method": "A learned potential's quench, last relaxed in r²SCAN+rVV10 by our DFT code.", "cubic_cell_side_angstrom": 13.958, "positions_angstrom": {"Ag": [[13.94, 3.49, 6.49], [7.37, 8.6, 9.48], [9.95, 13.83, 11.17], [12.61, 1.91, 0.04], [1.21, 8.29, 9.44], [13.75, 9.69, 11.58], [4.52, 1.18, 8.1], [4.55, 12.09, 2.79], [6.72, 7.1, 7.14], [0.97, 1.59, 10.08], [13.72, 3.35, 3.56], [2.84, 10.22, 10.74], [9.73, 5.3, 1.07], [2.66, 8.08, 6.09]], "Se": [[6.14, 7.01, 11.92], [2.13, 4.06, 9.88], [11.99, 7.95, 2.03], [13.06, 7.61, 6.41], [3.37, 4.6, 13.57], [6.79, 13.32, 8.92], [5.08, 1.5, 13.5], [12.71, 13.76, 1.78], [0.52, 9.36, 7.26], [6.9, 9.93, 6.17], [9.36, 2.96, 7.84], [10.13, 9.48, 7.43], [8.84, 1.63, 0.22], [3.14, 13.14, 4.99], [10.7, 13.64, 3.06], [2.5, 7.67, 11.59], [0.43, 0.73, 3.21], [7.7, 13.05, 4.52], [7.86, 1.92, 6.09], [4.15, 6.37, 1.0], [10.47, 2.08, 12.46], [1.82, 11.79, 2.15], [1.9, 3.56, 1.2], [4.35, 12.44, 6.87], [0.99, 1.34, 12.94], [5.6, 7.89, 3.47], [12.41, 2.29, 10.06], [5.83, 2.77, 6.59], [6.39, 6.48, 0.29], [12.24, 4.34, 1.21], [5.6, 4.84, 11.15], [8.15, 10.71, 4.33], [8.64, 12.62, 7.69], [5.63, 9.93, 13.02], [6.25, 10.21, 1.29], [11.61, 10.37, 13.47], [0.75, 10.65, 4.01], [5.05, 9.7, 9.21], [7.87, 4.4, 8.82], [11.09, 12.6, 13.26], [6.78, 13.54, 2.36], [0.92, 1.11, 7.09], [12.27, 12.21, 7.86], [1.73, 5.44, 6.37], [3.0, 1.54, 4.96], [4.8, 2.04, 3.4], [7.64, 3.7, 11.17], [12.26, 10.28, 1.86], [3.22, 0.17, 10.07], [11.33, 8.88, 5.49], [3.28, 4.38, 7.71], [2.03, 4.62, 3.27], [9.62, 7.83, 1.84], [0.86, 12.96, 13.03], [0.4, 5.65, 9.81], [8.85, 5.8, 5.23], [11.08, 5.33, 4.66], [7.77, 3.73, 0.34]], "Te": [[7.32, 4.77, 3.27], [11.55, 2.82, 5.2], [2.71, 9.66, 0.96], [8.25, 11.81, 0.94], [13.29, 13.57, 5.77], [8.98, 10.49, 10.71], [9.87, 2.07, 2.87], [0.79, 7.75, 13.51], [12.33, 4.35, 8.64], [7.39, 12.72, 11.38], [4.19, 7.45, 8.37], [13.32, 5.04, 12.93], [9.07, 9.04, 13.28], [3.52, 1.13, 1.32], [5.4, 5.8, 5.05], [9.28, 7.13, 8.22], [10.65, 0.14, 8.55], [3.54, 11.68, 12.98], [1.41, 8.22, 3.46], [4.62, 9.8, 4.91], [12.0, 8.01, 10.2], [10.99, 6.54, 12.3], [13.82, 12.32, 10.67], [2.23, 12.14, 8.79]]}}, "density": {"method": "The volume that VASP's r²SCAN+rVV10 gave after the learned potential's quench.", "known_error": "It was about 4% under the measured density in 32 chalcogenide glasses and films.", "g_per_cm3": 5.59}, "thermal_conductivity": {"method": "Calculated by the harmonic theory of Allen and Feldman, in r²SCAN+rVV10 without spin, by our plane-wave PAW DFT code. That relaxed the cell's atoms again at its volume, to 0.003 eV/Å, and found its force constants by perturbation theory, at 420 eV and Γ. They were interpolated to 4×4×4 wavevectors. The long-ranged forces of the Born charges are left out in this cell, where the filled and empty levels at that k-point, which may be a defect's, lie within 0.5 eV, and the levels there are smeared by 0.05 eV. A mode's diffusivity sums its couplings to the others by the heat flux, and we gave that sum's delta function a Gaussian's standard deviation of 0.32 meV, which is four spacings of the lower half of the modes. The modes have Bose–Einstein statistics, and the structure is frozen at every temperature. Anharmonicity, the long free paths of sound waves, any electrons' heat and a film's interfaces are left out.", "known_error": "It usually reads low, and it failed its check on changes. For about 35 chalcogenide glasses and films at room temperature, it gave a median of about 0.75 of the measured value, and 0.6 to 1.15 for eight in ten. Most bulk selenides read about 0.7, as did Ge₂Sb₂Te₅, the best-measured film, while one laboratory's films and two Te-rich glasses mostly read high. It followed the changes among bulk Ge–Ga–Se glasses, but among like tellurides it did worse than assuming none. Other temperatures are unchecked, and many such glasses soften or crystallise below 600 K.", "cautions": ["Some of these results are doubtful; see the notes after them."], "at_300_k_w_per_m_k": 0.158, "along_x_y_and_z_at_300_k_w_per_m_k": [0.16, 0.147, 0.167], "by_temperature_w_per_m_k": {"100 K": 0.148, "150 K": 0.154, "200 K": 0.156, "250 K": 0.157, "300 K": 0.158, "400 K": 0.159, "500 K": 0.159, "600 K": 0.159}, "notes_on_the_results": {"cautions": ["In this cell, some interpolated modes away from Γ are imaginary, and are left out."]}}, "run_times": ["r²SCAN+rVV10 relaxation, perturbation theory and Allen–Feldman sums in our DFT code (96 atoms): 3,332 s on 16 vCPUs (AMD EPYC)."]}